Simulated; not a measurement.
{"formula": "CsKIrF6", "space_group": "P312", "property": "magnetic ground state among collinear orders", "method": {"name": "r²SCAN", "program": "The DFT code, and the DFT code for spin–orbit coupling, in r²SCAN's locally collinear form", "known_error": "On insulators without a U in our tests, it told rightly whether a magnet has a net moment or is an antiferromagnet in 124 of 135, missed measured ordered moments by 0.4 μB on average, and gave an order to 9 of 22 that really have none. Its competing phases and elements may have used any of our builds. Put on one zero, their energies agreed within 0.13 meV per atom in nine of ten, but about one magnetic run in fifty ended in another state."}, "notes": ["The moments are spins alone, and a site's is that within a sphere whose radius is about 0.4 of its atom's shortest bond. That holds only a third to three quarters of a 4d or 5d ion's spin.", "The values with spin–orbit coupling rest on a further run, with no atom moved and the spins started along c. All the others leave it out.", "The magnetic orders were compared without spin–orbit coupling, which is strong on Ir, and can change which is lowest."], "caution": "Some of these results are doubtful; see the notes after them.", "structure": {"cell": {"a": 6.277, "c": 5.908}, "sites": [["Cs", "1a", 0, 0, 0], ["K", "1d", "1/3", "2/3", 0.5], ["Ir", "1f", "2/3", "1/3", 0.5], ["F", "6l", 0.4128, 0.0782, 0.6891]], "relaxed_in": "r²SCAN", "starting_structure": "a calculated one from the Alexandria database"}, "values": {"magnetic_order": "ferromagnetic", "kind_of_order_is_decided_in_this_method": false, "net_moment_μB_per_formula_unit": 1.0, "magnetisation_T": 0.058, "site_moments_μB": {"Ir": 0.53, "F": 0.04}, "with_spin_orbit": {"sizes_of_spin_moments_μB": {"Ir": 0.08}, "net_spin_moment_μB_per_formula_unit": 0.16}, "without_it_on_the_same_k_points": {"sizes_of_spin_moments_μB": {"Ir": 0.53}, "net_spin_moment_μB_per_formula_unit": 1.0}, "list_of_orders": [{"order": "spins opposed in all of the Ir–Ir pairs at 5.91 Å and 2/3 at 6.28 Å", "energy_meV_per_magnetic_atom": -0.2}, {"order": "spins opposed in all of the Ir–Ir pairs at 5.91 Å and none at 6.28 Å", "energy_meV_per_magnetic_atom": -0.1}, {"order": "spins opposed in none of the Ir–Ir pairs at 5.91 Å and 2/3 at 6.28 Å", "energy_meV_per_magnetic_atom": 0.0}, {"order": "parallel spins", "energy_meV_per_magnetic_atom": 0}]}, "ground_state": {"method": "r²SCAN", "program": "The DFT code, and the DFT code for spin–orbit coupling, in r²SCAN's locally collinear form", "energy_above_hull_meV_per_atom": 53}, "notes_on_the_results": {"notes": ["By their coarse meshes of k-points, the list's energies can be several meV off.", "The lowest orders that were compared lie within 1 meV per magnetic atom of each other, so in this method the crystal would order only below about 10 K, if at all, unless other pairs of spins couple more strongly.", "The magnetic order is undecided, since the lowest states are too close to rank with confidence. One of them has opposed spins and no net moment, and the values are for another.", "No state is clearly lower than this one, of those found from five collinear starts. The list's distances and energies, per Ir, are from rougher runs with fewer k-points, on the structure relaxed from parallel spins. With the full k-points, and relaxed only where that promised a gain, the best other state lies 0.2 meV per Ir lower. That is so slight that parallel spins are shown by convention. The gap depends on the order: in r²SCAN and on the same k-points, another state, with opposed spins and no net moment, has a gap that is 0.06 eV wider. The list leaves out the state without moments, which lies at +352.", "Without a U, the gap in r²SCAN of a compound with moments on an open d shell can be several times too narrow.", "The two runs' gaps are 0.85 eV with the coupling and 0.60 eV without it, and the gap that is given adds that change to the ground state's own.", "With spin–orbit coupling, Ir's spin density can point many ways within each atom, and r²SCAN has no unique form for that. The run with it takes the locally collinear form, which follows the spin's direction at each point. The gap and Ir's spin can depend strongly on that choice, and on the code. The projected form, which is the DFT code's default and takes only the spin along one axis, tends to give narrower gaps, and the multicollinear form wider ones. None is known to be the most accurate.", "The integral of the spin density's size, whatever its direction, is 1.08 μB per formula unit with the coupling and 1.08 without it."]}}